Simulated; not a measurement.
{"property": "adsorption energy", "adsorbate": "Mo(NtBu)2(NMe2)2", "adsorbate_name": "bis(tert-butylimido)bis(dimethylamido)molybdenum", "adsorbate_formula": "C12H30MoN4", "surface": "bare Cu₂O(111)", "series": ["Adsorption of compounds of Mo on bare Cu₂O(111), changing the ligands"], "definition": "The energy of the slab with one adsorbate, less those of the relaxed clean slab and the free adsorbate, so that a negative one means binding. It has no zero-point, thermal or spin–orbit term.", "method": "Plane-wave PAW DFT, with a dipole correction and Gaussian smearing of 0.01 eV, extrapolated to none. r²SCAN+rVV10 relaxed the slabs at a cutoff of 570 eV with the Γ point. rev-vdW-DF2, RPBE-D3, HSE06-D3 and ωB97M-V are self-consistent single points on those structures, at 510 eV (570 for ωB97M-V). D3 is the dftd3 library's, with zero damping for RPBE and Becke–Johnson damping for HSE06. The free adsorbate is in a box, at Γ, relaxed from a conformer that the learned potential OrbMol chose. The DFT code's cutoffs are the middle of a smooth edge, and its single points have its search for lower electronic states. The slab's runs have no spin, and that with the adsorbate was tested for a magnetic state.", "slab": "The slab was cut from the bulk crystal, with 4 trilayers, of which the lowest 2 are held. Its back is bare and relaxed. Its cell has 32 O and 64 Cu, and one adsorbate on one side, which is 0.81 per nm².", "search": "The learned potential PET-MAD with D3 and another learned potential proposed poses from 240 starts and 48 further moves. DFT took a few steps in 10 trials, and went on to relax 1. The search was for the whole molecule, and didn't look for its reactions, whose products may lie much lower. Starts were put in contact, so a barrier may lie between the gas and a structure here.", "known_errors": "Against 25 measured energies of small molecules on bare MgO, TiO₂ and ZnO, r²SCAN+rVV10 passed our check. It missed them by 0.12 eV on average (20% of their mean), always binding too strongly, and changes between like cases by 0.08 eV (23%). The other methods' errors in the energies were 9% in rev-vdW-DF2, 17% in RPBE-D3, 24% in HSE06-D3 and 19% in ωB97M-V. None of those adsorbates had Mo, so this case counts as unchecked. In 76 adsorptions of molecules on silicon and, less often, its oxide and nitride, mostly weak ones, the mean differences from our values corrected to CCSD(T) were 8% (0.05 eV) for r²SCAN+rVV10, 10% for rev-vdW-DF2, 12% for ωB97M-V, 15% for RPBE-D3 and 17% for HSE06-D3. In 70 random cases, two searches that were at least as thorough as this one differed by over 0.05 eV in five (by up to 1.2 eV, or about 50%), and in a sixth only one of them found a minimum with the molecule whole. So a lower structure is missed in a few per cent or more. In 25 cases, 1.3 to 2 times the area moved the energy by 0.02 eV on average (1%), and 0.19 at most. In 27 cases on nine crystalline faces, a slab half as thick again moved it by 0.01 eV on average (1%) and 0.08 at most, but on rutile TiO₂(110) the thickness moved it by up to 0.3 eV (12%).", "notes": ["This is the stoichiometric face, whose singly bonded Cu have sunk sideways, 1.6 Å from their sites, and move easily. A face without them may be more stable, and wasn't tried.", "Relaxed again without the adsorbate, the slab ended 0.12 eV below its first form in r²SCAN+rVV10, and the energies count from that lower one. The search was then made again on the lowered slab, and its counts are of that second one."], "adsorption_energy_eV": {"r²SCAN+rVV10": -3.56, "rev-vdW-DF2": -2.91, "RPBE-D3": -4.07, "HSE06-D3": -3.85, "ωB97M-V": -3.85}, "agreement": "The 5 functionals agree on the sign. They span 1.16 eV, or 33% of r²SCAN+rVV10's value.", "log10_of_the_desorption_rate_per_s": {"about": "Only an estimate, which takes the binding energy for the barrier. Its prefactor of 1e16 per second is assumed, and could be off by two or three powers of ten. Each 0.1 eV of error in the energy is about another, and r²SCAN+rVV10 mostly binds too strongly, so the true rate is probably higher, and may lie outside the range. A reaction may come first.", "150 °C": {"r²SCAN+rVV10": -26, "range_over_the_functionals": [-32, -19]}, "300 °C": {"r²SCAN+rVV10": -15, "range_over_the_functionals": [-20, -10]}}, "in_r²SCAN+rVV10": {"geometry": {"about": "A bond here is a distance within 0.4 Å of the sum of two covalent radii, or 0.3 Å with H.", "binding": "2 of its N are each bonded to 1 Cu of the surface; its Mo is bonded to 1 O of the surface.", "bonds_to_the_surface": {"adsorbate N (which had bonds to 2 C and 1 Mo) to surface Cu (which had bonds to 1 O)": {"ang": [1.92, 1.94], "bond_index_ICOBI": [0.4, 0.39]}, "adsorbate Mo (which had bonds to 4 N) to surface O (which had bonds to 3 Cu)": {"ang": [2.15], "bond_index_ICOBI": [0.37]}}, "height_of_its_lowest_N_over_the_outermost_O_ang": 1.38, "its_most_changed_bonds_free_and_adsorbed_ang": {"Mo–N": [[1.969, 2.24], [1.969, 2.223], [1.756, 1.74], [1.756, 1.755]], "C–N": [[1.447, 1.48], [1.447, 1.479], [1.447, 1.478], [1.447, 1.477]], "C–H": [[1.099, 1.086], [1.091, 1.101], [1.089, 1.097], [1.089, 1.093]]}, "largest_move_in_the_slab_but_for_H_ang": {"Cu": 1.27}, "shortest_distance_to_its_periodic_images_ang": 3.81}, "parts_of_the_energy_eV": {"straining_the_slab": 1.14, "straining_the_adsorbate": 2.24, "between_its_periodic_images_without_the_slab": -0.02, "joining_the_two_in_those_shapes": -6.92}, "rVV10's_term_within_the_whole_eV": -1.22, "bader_charges_e": {"net_on_the_adsorbate's_atoms": 0.16, "at_its_closest_bonds_before_and_after": {"adsorbate N (which had bonds to 2 C and 1 Mo)": [-1.19, -1.11], "surface Cu (which had bonds to 1 O)": [0.33, 0.54], "adsorbate Mo (which had bonds to 4 N)": [2.28, 2.28], "surface O (which had bonds to 3 Cu)": [-1.07, -1.17]}}, "dipole_of_the_free_adsorbate_debye": 0.07, "shift_of_the_vacuum_level_on_adsorption_eV": -1.35, "other_relaxed_structures": [{"binding": "2 of its N are each bonded to 1 Cu of the surface; its Mo is bonded to 1 O of the surface.", "closest_bonds": ["adsorbate N (which had bonds to 2 C and 1 Mo) to surface Cu (which had bonds to 1 O), 1.93 Å", "adsorbate N (which had bonds to 2 C and 1 Mo) to surface Cu (which had bonds to 1 O), 1.93 Å"], "energy_from_the_same_zero_eV": -3.51}], "structure": {"about": "In Å, from the slab's nearest atom, with z along the outward normal.", "cell_ang": [[11.965, 0.0, 0.0], [-5.982, 10.362, 0.0], [0.0, 0.0, 33.0]], "adsorbate": ["Mo 1.29 2.14 2.29", "C 3.62 -0.82 3.57", "C 3.92 0.66 3.27", "C 5.16 0.73 2.37", "C 4.21 1.39 4.59", "N 2.78 1.27 2.61", "H 3.43 -1.38 2.66", "H 2.75 -0.91 4.23", "H 4.49 -1.25 4.08", "H 5.44 1.75 2.12", "H 6.01 0.24 2.86", "H 4.97 0.19 1.42", "H 3.34 1.33 5.24", "H 4.45 2.43 4.41", "H 5.06 0.91 5.09", "C 1.27 3.62 5.90", "C 0.23 2.73 5.20", "C 0.22 1.35 5.88", "C -1.16 3.38 5.29", "N 0.58 2.57 3.81", "H 2.27 3.20 5.80", "H 1.27 4.62 5.47", "H 1.02 3.71 6.96", "H -0.54 0.71 5.43", "H 1.19 0.87 5.78", "H -0.02 1.47 6.94", "H -1.15 4.35 4.79", "H -1.45 3.52 6.33", "H -1.90 2.75 4.80", "C 1.32 5.21 2.35", "N 2.24 4.14 1.90", "C 3.50 4.33 2.64", "H 1.70 6.20 2.06", "H 0.33 5.09 1.92", "H 1.23 5.18 3.44", "H 3.89 5.34 2.46", "H 4.25 3.61 2.32", "H 3.33 4.23 3.72", "C 0.40 -0.84 2.59", "N -0.01 0.39 1.88", "C -1.39 0.68 2.33", "H 0.44 -0.68 3.67", "H 1.37 -1.17 2.24", "H -0.33 -1.64 2.40", "H -1.74 1.64 1.94", "H -1.42 0.74 3.43", "H -2.08 -0.11 2.01"], "nearest_atoms_of_the_slab": ["Cu 0.00 0.00 0.00", "Cu 2.63 4.44 0.03", "O 0.17 2.82 0.58", "Cu 0.00 4.47 -0.30", "O 2.82 -2.24 0.57", "Cu -1.39 2.27 -0.29", "Cu 5.52 -1.11 -0.47", "O 5.87 3.44 0.45", "Cu -3.34 -0.18 -0.28", "Cu 3.06 -0.61 -0.20", "Cu 1.16 7.46 -0.18", "Cu 4.58 2.42 -0.34", "O -3.51 -1.84 0.43", "O -0.23 6.29 -0.56", "Cu 1.56 2.10 -0.52", "O -3.12 1.64 -0.56", "O 3.21 1.19 -0.59", "Cu 1.28 -2.86 -0.12", "Cu 5.75 5.13 -0.12", "Cu 7.36 2.70 -0.25", "Cu -2.01 -2.62 -0.20", "Cu 4.23 -3.15 -0.11", "O -0.41 -3.45 -0.55", "O 5.97 -0.17 -2.06", "O -0.05 -0.38 -1.82", "O 2.95 4.91 -1.76"]}}, "orbital_levels_from_the_vacuum_eV": {"about": "A thin slab's edges differ from a thick crystal's, and may be those of either face. An empty level within 1.2 eV of the vacuum is left out.", "r²SCAN+rVV10": {"free_adsorbate": {"highest_filled": -4.57}, "clean_slab_on_the_mesh": {"highest_filled": -5.03, "lowest_empty": -4.17}, "with_the_adsorbate_on_the_mesh": {"highest_filled": -3.65, "lowest_empty": -2.73, "shares_of_those_on_the_adsorbate": [0.0, 0.01]}}, "HSE06": {"free_adsorbate": {"highest_filled": -5.13}, "clean_slab_on_the_mesh": {"highest_filled": -5.62, "lowest_empty": -3.61}, "with_the_adsorbate_on_the_mesh": {"highest_filled": -4.33, "lowest_empty": -2.26, "shares_of_those_on_the_adsorbate": [0.01, 0.01]}}}, "runs_below": "They are those on the slab with its adsorbate, and any that ran out of memory. The references' had like inputs, and are left out with their warnings. The first steps were stopped after six on purpose, which the DFT code can call a failure.", "run_times": ["relaxations with a learned potential, and not DFT, 2 runs (143 atoms): 80 to 86 s each on one shared H100.", "search for poses with the learned potential PET-MAD-S 1.6.0 and D3, 2 runs (143 atoms): 1,425 to 2,915 s each on 16 vCPUs (AMD EPYC, Intel Xeon).", "r²SCAN+rVV10 first steps from several poses in the DFT code, 6 runs (143 atoms): 273 to 797 s each on 8 vCPUs (AMD EPYC, Intel Xeon).", "r²SCAN+rVV10 relaxation, 4 runs (143 atoms): 364 to 910 s each on 8 vCPUs (AMD EPYC, Intel Xeon).", "run in the DFT code that needed more memory, 5 runs: 362 to 1,689 s each on 8 vCPUs (AMD EPYC, Intel Xeon).", "r²SCAN+rVV10 single point, 3 runs (143 atoms): 323 to 670 s each on 16 vCPUs (AMD EPYC, Intel Xeon).", "rev-vdW-DF2 and RPBE single points (143 atoms): 110 s on 8 vCPUs (AMD EPYC).", "HSE06 single point (143 atoms): 816 s on 8 vCPUs (AMD EPYC).", "ωB97M-V single point (143 atoms): 2,433 s on 16 vCPUs (Intel Xeon)."]}